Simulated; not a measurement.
{"formula": "LaZn3P3", "space_group": "P6_3/mmc", "property": "effective masses", "method": {"name": "r²SCAN without spin–orbit coupling or phonons, as the bare bands' conductivity masses, averaged over each edge's carriers at 300 K", "program": "The DFT code and BoltzTraP2 26.3.1"}, "notes": ["A carrier's mass is the harmonic mean over directions.", "The distance to the next band is the least at one k-point, among the states within 0.1 eV of the edge.", "Spin–orbit coupling splits a degenerate valence top, and can make the holes' density-of-states mass lighter."], "caution": "Some of these results are doubtful; see the notes after them.", "structure": {"cell": {"a": 4.048, "c": 20.195}, "sites": [["La", "2a", 0, 0, 0], ["Zn", "2c", "1/3", "2/3", 0.25], ["Zn", "4f", "1/3", "2/3", 0.6314], ["P", "2d", "1/3", "2/3", 0.75], ["P", "4f", "1/3", "2/3", 0.09]], "relaxed_in": "r²SCAN", "starting_structure": "a calculated one from the Materials Project"}, "values": {"electron_mass_mₑ": 0.51, "electron_masses_by_direction_mₑ": {"in the ab plane": 0.46, "along c": 0.64}, "electron_density_of_states_mass_mₑ": 1.2, "effective_density_of_conduction_states_at_300_K_per_cm3": 3.2e+19, "conduction_bottom_at": "M", "distance_to_the_next_conduction_band_eV": 0.07, "hole_mass_mₑ": 0.53, "hole_masses_by_direction_mₑ": {"in the ab plane": 0.43, "along c": 1.0}, "hole_density_of_states_mass_mₑ": 0.88, "effective_density_of_valence_states_at_300_K_per_cm3": 2.1e+19, "valence_top_at": "Γ", "distance_to_the_next_valence_band_eV": 0.0}, "ground_state": {"method": "r²SCAN", "program": "dft", "energy_above_hull_meV_per_atom": 7, "magnetic_order": "none"}, "notes_on_the_results": {"notes": ["Two bands meet at the valence top.", "The gap of these bands, 0.37 eV, is well under HSE06's with spin–orbit coupling, 0.63, so their edges may be other states than the real ones, or have other shapes.", "The remaining notes are on the crystal's structure and ground state.", "The crystal lies 7 meV per atom above another structure of this formula, one built by analogy with a form of LaZn₃As₃, in space group Pnma.", "In r²SCAN, a gap as narrow as this crystal's is often half the real one, or less."], "on_the_method": {"known_error": "These bands' gap is far from HSE06's, which our tests don't cover, and a light band's mass can then be off by a factor of two or more."}}, "run_times": {"this_property": ["r²SCAN single point with band energies (14 atoms, 128 k-points, bands at 28 k-points): 18 s on 4 vCPUs (AMD EPYC).", "r²SCAN single point with band energies, 5 runs (14 atoms, 128 k-points): from 10 s (bands at 94 k-points) to 16 s (bands at 320 k-points) on 16 vCPUs (AMD EPYC), summing to 70 s.", "BoltzTraP2, band interpolation and Boltzmann transport (14 atoms, 6 bands, 397 irreducible k-points): 13 s on 4 vCPUs (AMD EPYC).", "Together these used 21 vCPU-minutes."]}}